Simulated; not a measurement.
{"formula": "LaNi5", "space_group": "P6/mmm", "property": "the elastic constants, and the bulk, shear and Young's moduli", "method": {"name": "small strains, starting from the crystal as relaxed in r²SCAN", "program": "VASP 6.6.1", "run_in": "r²SCAN", "as_run": ["VASP strained the relaxed crystal, in r²SCAN."], "in_general": "The cell is strained slightly along each independent direction, its atoms are relaxed, and the elastic constants are read from the stresses, in the ground state's own method and magnetic order. The moduli are Hill's means for a dense polycrystal at 0 K. They say how a perfect crystal gives at first, and nothing of when it yields or breaks. Our DFT code, VASP or ABINIT gives the forces and stresses, and our own scripts fit the constants to them. Outside our DFT code they also relax the atoms, and they correct VASP's stress for its cutoff."}, "notes": ["VASP strained the relaxed crystal, in r²SCAN."], "structure": {"cell": {"a": 4.955, "c": 3.94}, "sites": [["La", "1a", 0, 0, 0], ["Ni", "2c", "1/3", "2/3", 0], ["Ni", "3g", 0.5, 0, 0.5]], "relaxed_in": "r²SCAN", "starting_structure": "a measured one from the Crystallography Open Database"}, "values": {"bulk_modulus_in_GPa": 148, "shear_modulus_in_GPa": 62, "Young's_modulus_in_GPa": 164}, "notes_on_the_results": {"notes": ["Elastic constants in GPa (atoms relaxed under strains of about 2%, x along a and y in the plane of a and b): C₁₁ = 217, C₁₂ = 116, C₁₃ = 96.5, C₃₃ = 281, C₄₄ = 66.4.", "A polycrystal, by Hill's mean: bulk modulus 148 GPa, shear modulus 62.4 GPa, Young's modulus 164 GPa, Poisson's ratio 0.31."]}, "run_times": {"this_calculation": ["The learned potential PET-OMat, finite-difference Hessian to precondition DFT's relaxation, 6 runs: from 1 s to 11 s (both of those: 6 atoms) on 4 vCPUs (AMD EPYC), summing to 34 s.", "VASP, r²SCAN relaxation (12 atoms, 320 k-points, spin-polarised, 6 steps): 6.1 h on 16 vCPUs (AMD EPYC).", "VASP, r²SCAN relaxation in a fixed cell for the elastic constants, 5 runs (6 atoms, 3,332 k-points, spin-polarised): from 11 min (1 step) to 3.4 h (3 steps) on 32 vCPUs (AMD EPYC), summing to 6.2 h.", "Together these used 295 vCPU-hours."]}}